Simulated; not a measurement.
{"formula": "YFe3Co2", "space_group": "P6/mmm", "property": "magnetic ground state among collinear orders", "method": {"name": "r²SCAN", "program": "dft", "known_error": "On metals of V to Ni other than oxides and halides in our tests, it told rightly whether a magnet has a net moment or is an antiferromagnet in 82 of 96, made strong magnets' net moments 14% too large on average, and gave moments to 13 of 22 that have no magnetic order. Its competing phases and elements may have used any of our builds. Put on one zero, their energies agreed within 0.13 meV per atom in nine of ten, but about one magnetic run in fifty ended in another state."}, "notes": ["The moments are spins alone, and a site's is that within a sphere whose radius is about 0.4 of its atom's shortest bond.", "Moments that are too large can reverse the polarisation's sign, as they do in iron.", "r²SCAN puts the magnetic metals Cr, Fe and Co too low in energy beside many of their compounds, so one that has been made can seem unstable, most of all where that element is among its competing phases.", "In our tests r²SCAN made most magnetic metals' net moments too large, a few by over half. A weak moment can be several times too large, and even a large one may not be real."], "caution": "Some of these results are doubtful; see the notes after them.", "values": {"magnetic_order": "ferromagnetic", "kind_of_order_is_decided_in_this_method": true, "net_moment_μB_per_formula_unit": 10.83, "magnetisation_T": 1.45, "site_moments_μB": {"Y": -0.31, "Fe": 2.84, "Co": 1.86}, "spin_polarisation_at_fermi_level_percent": -54, "list_of_orders": [{"order": "parallel spins", "energy_meV_per_magnetic_atom": 0}, {"order": "spins opposed in half of the Co–Fe pairs at 2.45 Å, none of the Fe–Fe pairs at 2.53 Å and none of the Co–Co pairs at 2.92 Å (1.3 μB on Co)", "energy_meV_per_magnetic_atom": 217}, {"order": "spins opposed in half of the Co–Fe pairs at 2.45 Å, none of the Fe–Fe pairs at 2.53 Å and all of the Co–Co pairs at 2.92 Å (1.1 μB on Co)", "energy_meV_per_magnetic_atom": 229}]}, "structure": {"cell": {"a": 5.058, "c": 3.93}, "sites": [["Y", "1a", 0, 0, 0], ["Fe", "3g", 0.5, 0, 0.5], ["Co", "2c", "1/3", "2/3", 0]], "relaxed_in": "r²SCAN", "starting_structure": "a calculated one from the Alexandria database"}, "ground_state": {"method": "r²SCAN", "program": "dft", "energy_above_hull_meV_per_atom": 70}, "notes_on_the_results": {"notes": ["By their coarse meshes of k-points, the list's energies can be several meV off.", "The polarisation is averaged over about 0.1 eV, and is negative since it favours the minority spin.", "The opposed moments on Y are too small to count in the order's name, and over 0.5 μB they would make it ferrimagnetic.", "This is the lowest state found from 12 collinear starts. The list's distances and energies, per Fe or Co atom, are from rougher runs with fewer k-points, on the structure relaxed from parallel spins. With the two compared states relaxed and with the full k-points, the best other state lies 167 meV per Fe or Co atom higher. The list leaves out further states, from +241 up."]}}